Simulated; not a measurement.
{"formula": "InAlN2", "space_group": "I-42d", "property": "point defect", "of": {"defect": "interstitial Al"}, "method": {"name": "HSE06 supercell at one k-point, with the atoms held where r²SCAN left them after a search in PBEsol, and corrected for its size", "program": "VASP 6.6.1, with our DFT code for the band gap and the permittivities, and pydefect 0.10.1 for the correction", "known_error": "This sort of defect wasn't checked systematically, but donors' levels deeper than 0.1 eV were 0.3 eV from measured ones on average, and anion vacancies' 0.5 eV."}, "notes": ["Charges from +3 to +1 were calculated, in a supercell of 80 atoms whose images lie 10.3 Å apart. There, at one mean-value k-point, away from Γ, VASP relaxed six defect structures with PBEsol, and then, with r²SCAN, the best at each charge that the defect held. A relaxation stops, often at its first step in the second functional, once it is predicted to gain under 4 meV more in the first or 8 meV in the second, and that gain is counted. One that runs out of steps may have up to 50 meV left. The size correction (after Kumagai and Oba) uses a static permittivity of 10.1 to 10.4 by axis.", "Only its likeliest places were calculated, so a lower one may have been missed. Only the nearest neighbours are listed, so longer bonds may be left out.", "The remaining notes are on the crystal's structure and ground state.", "The gap in r²SCAN is typically 20 to 30% too narrow, by our tests."], "caution": "Some of these results are doubtful; see the notes after them.", "values": {"host_band_gap_eV": 2.54, "stable_charges": null, "transition_levels": [{"charges": "+3/+2", "above_valence_band_eV": null, "below_conduction_band_eV": null}, {"charges": "+2/+1", "above_valence_band_eV": null, "below_conduction_band_eV": null}, {"charges": "+1/0", "above_valence_band_eV": null, "below_conduction_band_eV": null}]}, "structure": {"cell": {"a": 4.707, "c": 9.184}, "sites": [["In", "4a", 0, 0, 0], ["Al", "4b", 0, 0, 0.5], ["N", "8d", 0.2985, 0.25, 0.125]], "relaxed_in": "r²SCAN", "starting_structure": "a calculated one from the Alexandria database"}, "ground_state": {"method": "r²SCAN", "program": "our DFT code", "energy_above_hull_meV_per_atom": 35, "magnetic_order": "none"}, "notes_on_the_results": {"notes": ["VASP then ran HSE06 on two of the defect's structures and on the perfect cell, with the atoms held. Those are the states that were stable in r²SCAN or might become so, and the hybrid hasn't tested any other charge. The valence-band top is the perfect cell's highest level, moved by r²SCAN's step from its k-point to the true top, and the gap of 2.5 eV is HSE06's by our DFT code.", "As the Fermi level rises through the gap, the defect's charge seems to go from +3 to +2, then +1, then 0. (+3/+2) isn't settled: at a charge of +2, no state was found that holds its electron, but with a calculated band mass of 0.21 free-electron masses that would be bound too tightly for a hydrogen-like model. (+2/+1) isn't settled: at a charge of +2, no state was found that holds its electron, but with a calculated band mass of 0.21 free-electron masses that would be bound too tightly for a hydrogen-like model. (+1/0) isn't settled: at a charge of +1, a further electron may well be held like the one before it, but this method can't show by how much. It isn't known whether the defect can turn negative.", "Counting from the valence-band top, the study from r²SCAN's energies, in the same gap, has (+3/+2) not settled; (+2/+1) not settled; (+1/0) not settled. Not all of that study's levels are settled.", "At a charge of +3, it has 4 N at 1.85 to 1.89 Å.", "In HSE06 some of the charge is in a band at a charge of +2, so that state is left out.", "These further numbers aren't settled. A state at a charge of +2 isn't counted, since some of the charge is in a band. If it is counted, then by HSE06's own states, at +3 and +2, (+3/+2) lies 0.20 eV below the conduction-band bottom. The energy of so spread an electron depends on the cell. At its one k-point, the perfect crystal's lowest empty level lies 0.80 eV above the conduction-band bottom, and the electron gains up to 0.13 eV by exchange with itself.", "HSE06 often makes so wide a gap too narrow, by a few tenths of an eV or, in the widest, by over 2 eV, so levels may lie further from one edge or both than is given, and one just inside the true gap may be missed.", "The remaining notes are on the crystal's structure and ground state.", "Another structure of this formula, one from the Materials Project in space group Pna2_1, lies 22 meV per atom below the crystal."]}, "run_times": {"this_property": ["Our DFT code, r²SCAN single point (8 atoms, 5×5×5 k-mesh): 5 s on 4 vCPUs (AMD EPYC).", "Our DFT code, HSE06 single point (8 atoms, 5×5×5 k-mesh): 16 s on 16 vCPUs (AMD EPYC).", "Our DFT code, r²SCAN single point with band energies (8 atoms, 6×6×6 k-mesh, bands at 4 k-points): 7 s on 4 vCPUs (AMD EPYC).", "Our DFT code, r²SCAN DFPT Γ-point phonons, permittivity and Born charges with their ground state (8 atoms, 128 k-points, further k-points of its own for the field's response): 21 s on 16 vCPUs (AMD EPYC).", "pydefect, finite-size charge corrections, 9 runs: 2 s each on 4 vCPUs, summing to 18 s.", "Its runs, timed or not, include those on the perfect crystal, and the semilocal search for the defect's structures."]}}